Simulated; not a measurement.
{"formula": "SrNp4O12", "space_group": "C2/m", "property": "magnetic ground state among collinear orders", "method": {"name": "r²SCAN+U (U = 1 eV on Np)", "program": "dft", "known_error": "Our tests don't give its error for the magnetic order of a compound of Np or Pu, and it can choose the wrong order, or give one to a crystal that really has none."}, "notes": ["The moments are spins alone, and a site's is that within a sphere whose radius is about 0.4 of its atom's shortest bond.", "A label such as Np2 counts that element's sites, in the structure's order.", "The values with spin–orbit coupling rest on a further run, with no atom moved and the spins started along c. All the others leave it out. A small change in an actinide's spin doesn't show that the coupling matters little.", "The moments on neptunium are the spins alone, without the orbital moment, which opposes the spin and is usually as large or larger. The real moments on neptunium, and their order, may be quite different, or they may vanish.", "With spin–orbit coupling a gap in r²SCAN+U is usually too narrow, so it needn't be nearer the real one than the gap without.", "With a U, an order of the f orbitals can distort a crystal far more than it really does."], "caution": "Some of these results are doubtful; see the notes after them.", "values": {"magnetic_order": "antiferromagnetic", "kind_of_order_is_decided_in_this_method": true, "net_moment_μB_per_formula_unit": 0.0, "site_moments_μB": {"Np2": [1.75, -1.75], "Np1": [0.99, -0.99], "O4": [0.05, -0.05], "O3": [0.05, -0.05]}, "with_spin_orbit": {"sizes_of_spin_moments_μB": {"Np": {"from": 0.91, "to": 1.64}}}, "without_it_on_the_same_k_points": {"sizes_of_spin_moments_μB": {"Np": {"from": 0.99, "to": 1.75}}}, "list_of_orders": [{"order": "the ground state's order (spins opposed in all of the Np1–Np2 pairs at 4.15 Å, all of the Np2–Np2 pairs at 4.17 Å, all of the Np1–Np1 pairs at 4.17 Å, none of the Np1–Np2 pairs at 4.22 Å and all of the Np2–Np2 pairs at 5.80 Å)", "energy_meV_per_magnetic_atom": -16.6}, {"order": "spins opposed in all of the Np1–Np2 pairs at 4.15 Å, all of the Np2–Np2 pairs at 4.17 Å, all of the Np1–Np1 pairs at 4.17 Å, all of the Np1–Np2 pairs at 4.22 Å and none of the Np2–Np2 pairs at 5.80 Å", "energy_meV_per_magnetic_atom": -15.9}, {"order": "spins opposed in half of the Np1–Np2 pairs at 4.15 Å, all of the Np2–Np2 pairs at 4.17 Å, all of the Np1–Np1 pairs at 4.17 Å, half of the Np1–Np2 pairs at 4.22 Å and all of the Np2–Np2 pairs at 5.80 Å", "energy_meV_per_magnetic_atom": -10.2}, {"order": "parallel spins", "energy_meV_per_magnetic_atom": 0}]}, "structure": {"cell": {"a": 11.598, "b": 8.344, "c": 8.295, "beta": 133.31}, "sites": [["Sr", "2a", 0, 0, 0], ["Np", "4e", 0.25, 0.25, 0], ["Np", "4f", 0.25, 0.25, 0.5], ["O", "4i", 0.2176, 0, 0.4289], ["O", "4i", 0.2379, 0, 0.0277], ["O", "8j", 0.0253, 0.2495, 0.8154], ["O", "8j", 0.231, 0.2298, 0.7203]], "relaxed_in": "r²SCAN+U (U = 1 eV on Np)", "starting_structure": "a calculated one from the Alexandria database"}, "ground_state": {"method": "r²SCAN+U", "program": "dft", "energy_above_hull_meV_per_atom": 74}, "notes_on_the_results": {"notes": ["By their coarse meshes of k-points, the list's energies can be several meV off.", "The crystal's relaxation began in space group I4/mmm with 17 atoms in the primitive cell, and didn't keep that symmetry.", "Spins are opposed in all of the Np1–Np2 pairs at 4.15 Å and in all of the Np1–Np1 pairs at 4.17 Å. The spins form alternating (1 1 −1) layers, 2.9 Å apart. In the usual tetragonal axes of the undistorted crystal, they are (101) layers. The pairs that O bridges at over 140° are Np–O–Np at 4.15 Å (167°) and 4.17 Å (157 to 161°), all opposed; and Np–O–Np at 4.22 Å (162°), all parallel.", "This is the lowest state found from 19 collinear starts. The list's distances and energies, per Np, are from rougher runs with fewer k-points, on the structure relaxed from parallel spins. With the full k-points, and relaxed only where that promised a gain, this state lies 16.6 meV per Np below parallel spins. Relaxing this order promised next to no gain, so its structure is the one to which the parallel start relaxed. The list leaves out further states, from −10.1 up.", "The electrons with a U may settle in several states, and this is the lowest that a search found in this cell. The orbitals with a U have less symmetry than the starting structure, and the atoms were free to follow."]}}